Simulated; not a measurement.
{"formula": "La2O3", "space_group": "P-3m1", "property": "a dopant's or impurity's charge states, levels and formation energy", "of": {"defect": "Mg on La's site"}, "series": ["Guests on La's site in La2O3 (P-3m1)", "Mg on La's site in different crystals"], "results": {"r²SCAN": {"method": {"name": "r²SCAN supercell at one k-point, searched from several starting structures in PBEsol, corrected for its size, and set against HSE06's band edges, with the energies of the states that are stable or nearly so from a larger supercell of 120 atoms", "program": "VASP 6.6.1 for the supercells and the alignment of the band edges, and our DFT code for the host's permittivities, gap in HSE06 and competing phases, with our own scripts for the search, the relaxations and the size correction", "known_error": "As it's run here, 23 levels of single acceptors were 0.20 eV from measured ones on average, or 48% of their mean depth, and mostly too deep. It gave no value for 1 more, which may be the harder ones. The tests of the method as it's run here weren't blind: the calculation, and our rules for which values count, were refined after results on those cases had been seen, though nothing was fitted to them. With earlier builds and no larger supercell, a blind test missed our pass mark on 15 acceptors, whose depths were 0.20 eV from measured ones on average (75% of the mean depth), and mostly too large. Formation energies were checked only for 8 interstitial 3d metals in Si, and were 0.43 eV (16%) from measured ones on average, and mostly too low.", "formation_energies": "They are VASP's, all lowered by 0.01 eV, which is our DFT code's difference from it on single points at a charge of −1, each with its own elements. That is because VASP's PAW files here are lighter."}, "values": {"host_band_gap_in_HSE06_eV": 5.28, "stable_charges": [1, -1], "transition_levels": [{"charges": "+1/-1", "above_valence_band_eV": 1.2, "below_conduction_band_eV": 4.08}], "formation_energy_with_fermi_level_at_valence_band_top_eV": {"+1": 0.88, "-1": 3.27}, "formation_energy_with_fermi_level_in_mid_gap_eV": 0.63, "growth_for_these_energies": {"favours_the_defect": "most", "chemical_potentials_from_elements_at_0_K_eV": {"Mg": -4.85, "La": -7.53}, "in_equilibrium_with": ["O₂ gas at 1000 K and 1 bar", "solid MgO from the Materials Project"]}}, "bader_charges": {"method": "Bader's partition of r²SCAN's density in our DFT code, on VASP's structures and spins, in units of e. They are usually much smaller than formal charges.", "by_the_cell's_charge": {"+1": {"guest": 1.75, "atom_that_it_replaces": 2.09, "nearest_neighbours": [{"element": "O", "count": 4, "mean_charge": -1.3, "in_the_perfect_crystal": -1.37}]}, "−1": {"guest": 1.74, "atom_that_it_replaces": 2.09, "nearest_neighbours": [{"element": "O", "count": 4, "mean_charge": -1.46, "in_the_perfect_crystal": -1.37}]}}}, "second_code": {"method": "Our DFT code repeated the stable states in r²SCAN as single points on VASP's structures and spins, with its own PAW files and its own energies of the elements. It then searched each for a lower electronic state, with the spin free and the atoms held. The structures, the band edges, any change in a larger supercell and any hydrogen-like estimate are taken from the first calculation, so those aren't checked.", "levels_above_valence_band": {"(+1/−1)": {"VASP_eV": 1.2, "dft_eV": 1.22, "difference_as_percent_of_the_gap": 0.4}}, "formation_energy_from_the_elements_in_mid_gap": {"VASP_eV": 3.33, "dft_eV": 3.32, "difference_as_percent": -0.5}, "search_by_charge": {"+1": "It found no state more than 0.05 eV lower.", "−1": "It found no state more than 0.05 eV lower."}}, "g0w0": {"method": "Our DFT code ran G₀W₀ from r²SCAN, without spin–orbit coupling, on the host's own cell, with a k-mesh of 5×5×4, and on the defect's closed shells, with the supercell's 60 sites and one k-point. A closed shell's quasiparticle gives the level with the atoms held, and our own code corrects that for the cell's size, taking its charge as a point. VASP's energy of the relaxation that follows is added where an electron leaves, and subtracted where one arrives. A level that takes several electrons at once is the mean of its steps. These levels weren't converged in the cell's size or checked against measurements, and a d or f level can depend strongly on the functional from which G₀W₀ starts.", "host's_gap_eV": 5.56, "levels": {"(+1/−1)": {"r²SCAN's_level_as_percent_of_HSE06's_gap": 23, "no_value_in_G₀W₀": "Some of the charge went to a band."}}}}, "HSE06": {"method": {"name": "HSE06 supercell at one k-point, with the atoms relaxed from where r²SCAN left them after a search in PBEsol, and also from where the other hybrid did, and corrected for its size, with r²SCAN's changes of energy in a larger supercell of 120 atoms", "program": "Our DFT code, after the semilocal runs in VASP 6.6.1, with our own scripts for the search, the relaxations and the size correction", "known_error": "As it's run here, 22 levels of single acceptors were 0.12 eV from measured ones on average, or 29% of their mean depth. It gave no value for 2 more, which may be the harder ones. The tests of the method as it's run here weren't blind: the calculation, and our rules for which values count, were refined after results on those cases had been seen, though nothing was fitted to them."}, "values": {"host_band_gap_eV": 5.23, "stable_charges": [2, 1, -1], "further_charges_may_be_stable": true, "transition_levels": [{"charges": "+2/+1", "above_valence_band_eV": 0.52, "below_conduction_band_eV": 4.71}, {"charges": "+1/-1", "above_valence_band_eV": 1.33, "below_conduction_band_eV": 3.91}]}}, "DD-RSH-CAM": {"method": {"name": "DD-RSH-CAM supercell at one k-point, with the atoms relaxed from where r²SCAN left them after a search in PBEsol, and also from where the other hybrid did, and corrected for its size, with r²SCAN's changes of energy in a larger supercell of 120 atoms", "program": "Our DFT code, after the semilocal runs in VASP 6.6.1, with our own scripts for the search, the relaxations and the size correction", "known_error": "As it's run here, 20 levels of single acceptors were 0.53 eV from measured ones on average, or 122% of their mean depth, and mostly too deep. We count that as a miss. It gave no value for 4 more, which may be the harder ones. The tests of the method as it's run here weren't blind: the calculation, and our rules for which values count, were refined after results on those cases had been seen, though nothing was fitted to them."}, "values": {"host_band_gap_eV": 6.23, "stable_charges": [2, 1, -1], "further_charges_may_be_stable": true, "transition_levels": [{"charges": "+2/+1", "above_valence_band_eV": 1.51, "below_conduction_band_eV": 4.72}, {"charges": "+1/-1", "above_valence_band_eV": 2.09, "below_conduction_band_eV": 4.14}]}}}, "agreement": "The functionals r²SCAN, HSE06 and DD-RSH-CAM agree that this defect can turn positive (a donor level) or negative (an acceptor level), but not on its charges: in r²SCAN it is stable at a charge of +1 and −1; in HSE06 and DD-RSH-CAM at +2, +1 and −1. A level counts here however deep it is, and needn't dope the crystal. Further charges may be stable in HSE06 and DD-RSH-CAM. Of the levels that can be compared, (+2/+1) differs most: HSE06 and DD-RSH-CAM put it 10% and 24% of the way up their gaps, and differ by 14% of the gap. These results aren't independent: the hybrids start from r²SCAN's structures and spins, or from each other's, and try no other charge, and r²SCAN takes HSE06's band edges.", "formation_energy_from_the_elements_in_mid_gap": {"about": "The guest comes from its element at 0 K, and any atom that it replaces returns to its own, so no compound limits their chemical potentials. The Fermi level is in the middle of HSE06's gap, and each method has its own lowest charge there. The elements have r²SCAN's structures and magnetic orders in each method, but for weak moments and moves worth under 0.05 eV, and any change that r²SCAN found in a larger supercell is added in each. Unless it's noted otherwise, the r²SCAN and rev-vdW-DF2 values are VASP's, shifted by our DFT code's difference from it on single points in r²SCAN. The HSE06 value comes from the same code and supercells as its levels, with no dispersion forces. The rev-vdW-DF2 value comes from single points in VASP on r²SCAN's structures and spins, at each charge within 0.5 eV of the lowest in r²SCAN. HSE06's and rev-vdW-DF2's formation energies haven't been checked against measurements. HSE06's value rests on elemental La, and a hybrid is poorly suited to a metal with partly filled d bands.", "r²SCAN": {"program": "VASP, shifted towards our DFT code", "charge": -1, "energy_eV": 3.32}, "HSE06": {"program": "our DFT code", "charge": -1, "energy_eV": 3.38, "by_charge_with_fermi_level_at_valence_band_top_eV": {"+2": 2.82, "+1": 3.34, "−1": 5.99}}, "rev-vdW-DF2": {"program": "VASP, shifted towards our DFT code", "charge": -1, "energy_eV": 3.07}, "agreement": {"on_the_sign": "they agree", "spread_eV": 0.31, "spread_as_percent_of_the_mean_size": 10}}, "explaining_quantities": {"about": "These are for the first supercell, and the charges that came out stable, except those whose energy is only an estimate. Each functional relaxes from the last one's structure, and stops once it's predicted to gain under 8 meV more (16 in r²SCAN, after its first step), so distances may be a few hundredths of an Å off its own minimum, or still the last one's. One k-point can split bonds that should be equal, by as much as 6% for a soft centre in a narrow gap, and so a splitting of that size doesn't show a real distortion. A guest's move off its site may be false too. Orbitals are Kohn–Sham ones at the supercell's one k-point, which misses the band edges, and count from that functional's own valence-band top with no correction for the cell's charge, so they aren't transition levels. The nearest atoms needn't all be bonded.", "host_band_edges_on_r²SCAN's_structure_with_the_mean_potentials_aligned": {"r²SCAN": {"valence_band_top_eV": 0.0, "conduction_band_bottom_eV": 4.24}, "HSE06": {"valence_band_top_eV": -0.69, "conduction_band_bottom_eV": 4.59}}, "host_static_permittivity_in_r²SCAN_principal_values": [26.0, 26.0, 26.7], "r²SCAN": {"moments_and_shares": "within VASP's atomic spheres", "nearest_atoms_of_the_replaced_atom_Å": {"O": [2.37, 2.37, 2.37, 2.45, 2.73, 2.73, 2.73]}, "by_charge": {"+1": {"nearest_atoms_Å": {"O": [1.97, 1.99, 2.0, 2.06, 3.03, 3.04], "La": [3.38]}, "guest_off_its_site_Å": 0.51, "largest_move_of_a_host_atom_Å": 1.79, "the_cell's_moment_μB": 0, "highest_filled_orbital": {"eV": 0.02, "percent_on_the_guest": 0}, "lowest_empty_orbital": {"eV": 3.77, "percent_on_the_guest": 1}}, "-1": {"nearest_atoms_Å": {"O": [2.01, 2.02, 2.02, 2.04], "La": [3.37, 3.38, 3.38]}, "guest_off_its_site_Å": 0.66, "largest_move_of_a_host_atom_Å": 0.31, "the_cell's_moment_μB": 0, "highest_filled_orbital": {"eV": 0.03, "percent_on_the_guest": 0}, "lowest_empty_orbital": {"eV": 4.35, "percent_on_the_guest": 0}}}}, "HSE06": {"moments_and_shares": "Hirshfeld's and Voronoi's, in our DFT code", "nearest_atoms_of_the_replaced_atom_Å": {"O": [2.36, 2.36, 2.36, 2.44, 2.73, 2.73, 2.73]}, "by_charge": {"+3": {"is_settled": false, "nearest_atoms_Å": {"O": [1.94, 1.95, 2.03, 2.04, 2.62, 2.95], "La": [3.24]}, "guest_off_its_site_Å": 0.8, "largest_move_of_a_host_atom_Å": 2.75, "the_cell's_moment_μB": 0, "highest_filled_orbital": {"eV": -0.06, "percent_on_the_guest": 0}, "lowest_empty_orbital": {"eV": 4.94, "percent_on_the_guest": 2}}, "+2": {"nearest_atoms_Å": {"O": [1.97, 2.0, 2.0, 2.06, 3.0, 3.12], "La": [3.36]}, "guest_off_its_site_Å": 0.51, "largest_move_of_a_host_atom_Å": 1.77, "the_cell's_moment_μB": 1, "moment_on_the_guest_μB": 0.0, "highest_filled_orbital": {"eV": -0.06, "percent_on_the_guest": 0}, "lowest_empty_orbital": {"eV": 1.62, "percent_on_the_guest": 0}}, "+1": {"nearest_atoms_Å": {"O": [1.98, 2.01, 2.01, 2.07, 3.02, 3.09], "La": [3.37]}, "guest_off_its_site_Å": 0.5, "largest_move_of_a_host_atom_Å": 1.79, "the_cell's_moment_μB": 0, "highest_filled_orbital": {"eV": 0.0, "percent_on_the_guest": 0}, "lowest_empty_orbital": {"eV": 5.16, "percent_on_the_guest": 3}}, "-1": {"nearest_atoms_Å": {"O": [2.02, 2.02, 2.02, 2.03], "La": [3.37, 3.37, 3.37]}, "guest_off_its_site_Å": 0.67, "largest_move_of_a_host_atom_Å": 0.31, "the_cell's_moment_μB": 0, "highest_filled_orbital": {"eV": 0.02, "percent_on_the_guest": 0}, "lowest_empty_orbital": {"eV": 5.42, "percent_on_the_guest": 1}}}}, "DD-RSH-CAM": {"moments_and_shares": "Hirshfeld's and Voronoi's, in our DFT code", "nearest_atoms_of_the_replaced_atom_Å": {"O": [2.36, 2.36, 2.36, 2.44, 2.73, 2.73, 2.73]}, "by_charge": {"+3": {"is_settled": false, "nearest_atoms_Å": {"O": [1.97, 1.98, 2.03, 2.09, 2.33, 2.95], "La": [3.28]}, "guest_off_its_site_Å": 0.67, "largest_move_of_a_host_atom_Å": 2.55, "the_cell's_moment_μB": 0, "highest_filled_orbital": {"eV": -0.08, "percent_on_the_guest": 0}, "lowest_empty_orbital": {"eV": 6.05, "percent_on_the_guest": 3}}, "+2": {"nearest_atoms_Å": {"O": [1.96, 1.98, 2.0, 2.05, 3.0, 3.16], "La": [3.35]}, "guest_off_its_site_Å": 0.51, "largest_move_of_a_host_atom_Å": 1.79, "the_cell's_moment_μB": 1, "moment_on_the_guest_μB": 0.0, "highest_filled_orbital": {"eV": -0.07, "percent_on_the_guest": 0}, "lowest_empty_orbital": {"eV": 3.47, "percent_on_the_guest": 1}}, "+1": {"nearest_atoms_Å": {"O": [1.96, 1.98, 2.0, 2.06, 3.01, 3.13], "La": [3.35]}, "guest_off_its_site_Å": 0.51, "largest_move_of_a_host_atom_Å": 1.8, "the_cell's_moment_μB": 0, "highest_filled_orbital": {"eV": -0.01, "percent_on_the_guest": 0}, "lowest_empty_orbital": {"eV": 6.3, "percent_on_the_guest": 2}}, "-1": {"nearest_atoms_Å": {"O": [2.01, 2.01, 2.01, 2.02], "La": [3.35, 3.35, 3.35]}, "guest_off_its_site_Å": 0.67, "largest_move_of_a_host_atom_Å": 0.32, "the_cell's_moment_μB": 0, "highest_filled_orbital": {"eV": 0.01, "percent_on_the_guest": 0}, "lowest_empty_orbital": {"eV": 6.45, "percent_on_the_guest": 1}}}}}, "structure": {"host": {"relaxed_in": "r²SCAN", "relaxed_by": "our DFT code", "cell": {"a": 3.935, "c": 6.127}, "sites": [["La", "2d", "1/3", "2/3", 0.2462], ["O", "1a", 0, 0, 0], ["O", "2d", "1/3", "2/3", 0.6461]], "starting_structure": "a calculated one from the Materials Project"}, "defect_in_r²SCAN": {"supercell_vectors_Å": [[7.871, 0.0, -6.127], [-3.935, 6.816, -6.127], [3.935, 6.816, 6.127]], "the_16_nearest_atoms_from_the_guest_by_charge_Å": {"+1": [["O", 1.61, -1.1, 0.25], ["O", -0.22, 1.98, 0.1], ["O", -0.43, -0.16, 1.95], ["O", -1.11, -1.36, -1.07], ["O", -0.32, -2.31, -1.94], ["O", 1.97, 1.05, -2.06], ["La", 1.6, -1.21, 2.72], ["La", -0.31, 2.11, 2.63], ["O", -2.61, 1.25, -2.0], ["La", 3.59, -0.02, -0.34], ["La", 1.66, 3.35, -0.39], ["La", 1.68, -3.41, -0.37], ["La", -2.27, -1.18, 2.98], ["La", -2.23, 3.28, -0.43], ["La", 1.74, -1.05, -3.44], ["La", -0.32, 2.22, -3.35]], "-1": [["O", 1.74, -1.01, -0.01], ["O", -1.75, -1.01, -0.01], ["O", 0.0, 2.02, -0.02], ["O", 0.0, 0.0, 2.04], ["La", 1.97, -1.15, 2.49], ["La", -1.98, -1.13, 2.49], ["La", 0.01, 2.28, 2.49], ["O", 2.2, 1.23, -2.32], ["O", -0.02, -2.55, -2.29], ["O", -2.18, 1.28, -2.32], ["La", 1.92, -3.32, -0.65], ["La", 3.84, 0.01, -0.65], ["La", -1.94, 3.32, -0.64], ["La", -1.9, -3.34, -0.65], ["La", -3.84, -0.02, -0.65], ["La", 1.91, 3.34, -0.65]]}}}, "notes": {"on all the methods": ["Charges from +3 to −1 were calculated, in a supercell of 60 atoms whose images lie 10.0 Å apart. There, at one mean-value k-point, away from Γ, VASP relaxed 67 defect structures with PBEsol, and then, with r²SCAN, the best at each charge that the defect held. A relaxation stops, often at its first step in the second functional, once it is predicted to gain under 4 meV more in the first or 8 meV in the second (16 after its first step), and that gain is counted. One that runs out of steps may have up to 50 meV left. The size correction (after Kumagai and Oba) uses a static permittivity of 26 to 27 by axis. Of the structures in PBEsol, 40 began from random distortions, at charges of +2, +1, 0 and −1, and 27 of these came to no usable end. Where PBEsol left other forms near the best there, the lowest few were relaxed in r²SCAN too. Last, five in PBEsol began from the best structure of a nearby charge. That stage found no clearly lower state that is counted.", "Much of the conduction-band bottom lies on La, whose 4f levels r²SCAN misplaces, so the defect's levels are less sure than usual.", "Only the nearest neighbours are listed, so longer bonds may be left out.", "Every value leaves out spin–orbit coupling, which in r²SCAN hardly changes the host's gap.", "The host was relaxed with its symmetry kept. On a coarser k-mesh that both codes took, VASP's gap with the supercell's PAW files differs from our DFT code's in HSE06 by +0.012 eV (+0.2%), and in DD-RSH-CAM by +0.013 eV (+0.2%).", "DD-RSH-CAM's share of exact exchange comes from the electronic permittivity in r²SCAN, and wasn't made self-consistent. Fitted to the screening in the random-phase approximation on r²SCAN's bands, its inverse range is 1.44 Å⁻¹.", "The search can still miss a lower structure. In 91 settled defects of a random sample, twelve further random starting structures at each charge that they held lowered the least energy at some Fermi level by over 0.1 eV in 11, in r²SCAN's first supercell. The median of those falls was 0.4 eV (17% of the gap), and the largest 1.9 eV. Counting unstable charges too, 27 of 424 states fell by over 0.1 eV. This record's values include no such further random structures.", "To scale any error here, 0.1 eV is 1.9% of this crystal's gap in HSE06. The tests and other runs of ours that the methods' notes cite mostly used earlier builds of the programs."], "on r²SCAN": ["Aligned by the mean electrostatic potential, HSE06's valence-band top lies 0.69 eV below r²SCAN's, and its conduction-band bottom 0.35 eV above r²SCAN's, whose gap is 4.24 eV with the supercell's settings. Unless it is said below, a deep level stays put while those edges move, so its depth changes by that edge's shift.", "With r²SCAN, VASP also relaxed the states that are stable or nearly so in a larger supercell, of 120 atoms whose images lie 13.6 Å apart, and corrected them likewise. That changed their energies by +0.07 eV at +2, +0.08 eV at +1, +0.10 eV at 0, +0.10 eV at 0 with the hole trapped, +0.04 eV at 0 with the hole trapped in another way and +0.08 eV at −1. The results include those changes, while the structures and the relaxation that follows a capture are the first cell's. Any other charge takes the change of the nearest one that was repeated without a trapped carrier. Counting from the valence-band top, the first cell alone gave (+1/−1) at 1.20 eV.", "The level (+1/−1) takes more than one electron at once (negative U), and there the charge 0 lies 0.26 eV higher with its hole self-trapped (and its self-interaction taken out).", "At a charge of −1, it has 4 O at 2.02 Å, where La had 7 O at 2.37 to 2.73 Å (of which 3 O are now 3.43 Å away), and lies 0.7 Å off the site. At a charge of +1, it has 4 O at 1.97 to 2.06 Å, where La had 7 O at 2.37 to 2.73 Å (of which 3 O are now 3.03 to 3.51 Å away), and lies 0.5 Å off the site, and one O atom has moved 1.8 Å off its site, and two O have formed a bond of 1.51 Å.", "The following capture's numbers are only for information, and aren't settled, since one of its two states is never stable. At a charge of 0 the defect can capture an electron from the conduction-band bottom, which frees 4.35 eV. The atoms then move, by 3.1 amu^½ Å in mass-weighted distance, and give 0.95 eV to phonons, so the emission peaks at 3.40 eV. Of that relaxation, 0.36 eV is the correction for the cell's size, mostly for the ions' polarisation beyond it. The motion and its forces are only those within the cell. By the forces that set off that motion, the phonons' mean energy is 43 meV, and so the Huang–Rhys factor is 22. That makes the band 0.47 eV wide at half its height in the cold, and 0.57 eV at 300 K. The two states' parabolas cross 3.1 eV up, which is the classical barrier to capture without light. Any error in HSE06's gap passes into these energies. This capture is at the level (0/−1), 0.94 eV above the valence-band top and 4.35 eV below the conduction-band bottom. That isn't among the levels above, since the state at a charge of 0 misses being stable by 0.26 eV where it comes nearest. In that state the hole traps itself. 74% of its orbital is on one O, with 6% on one La nearby. The O's 5 bonds to La, of 2.43 to 2.80 Å, lengthen by between 0.01 and 0.19 Å.", "With the Fermi level at the valence-band top, the formation energy is 2.34 eV at a charge of 0. By these runs that charge is never stable.", "O₂ is taken as no richer than at 1000 K and 1 bar, and all else is at 0 K. With the Fermi level less than 2.01 eV below the conduction-band bottom its energy is below zero, so it would form until it had pushed the Fermi level back.", "HSE06 often makes so wide a gap too narrow, by a few tenths of an eV or, in the widest, by over 2 eV, so levels may lie further from one edge or both than is given, and one just inside the true gap may be missed. The edges' error also passes into the formation energies of charged states, and of those with a shallow or localised carrier.", "The chemical potentials rest on energies at 0 K in r²SCAN, by our DFT code, of the elements, the host and any competing phases, each relaxed within its symmetry and searched for lower magnetic states in small cells. Those phases were picked from lists of known and predicted crystals by earlier calculations and learned potentials' estimates, so one may have been missed. Unmeasured cells that seem to be only the host with a little of the guest weren't counted.", "Between the charges +1 and −1 this Mg's Bader charge changes by only 0.01 e, so the carriers that make that difference probably lie mostly on the host's atoms.", "This Mg has no valence electron left to give once the defect's charge is −1, so at +1 the further holes are on the host's atoms."], "on HSE06": ["Our DFT code then relaxed the perfect cell and seven of the defect's structures in HSE06, on the same lattice. The perfect cell's atoms moved by up to 0.01 Å, which gained 0.02 eV, and the defect's structures were given the same moves beforehand. The valence-band top and the gap of 5.23 eV are HSE06's by our DFT code for the crystal's own cell, whose atoms were relaxed likewise, but on a k-mesh and with its symmetry kept. That narrowed the gap by 0.05 eV.", "At a charge of +3, some of the holes are in a bond between the host's own O atoms. In HSE06 the lowest such bond that we found in the perfect crystal, calculated likewise, has its own level (+2/0) 0.79 eV above the valence-band top. The defect's state in HSE06 lies 0.75 eV higher than it would with such holes in such bonds far away (by that bond's energy in the first supercell), so they are taken as the host's, and that method counts no charge from +3 up. Whether a charge more positive than +2 is stable isn't known.", "At each structure's end our DFT code searched for a lower electronic state, with the net spin free. The atoms were held in that search, so it can miss a state that is lower only once they have moved. For the states that count it found none more than 0.03 eV lower.", "At a charge of +3 the defect was also relaxed from the structure and spin that it has in DD-RSH-CAM, which gave the state that counts, whose gain on relaxing is from there.", "With r²SCAN, VASP also relaxed the states that are stable or nearly so in a larger supercell, of 120 atoms whose images lie 13.6 Å apart, and corrected them likewise. That changed their energies by +0.07 eV at +2, +0.08 eV at +1, +0.04 eV at 0 and +0.08 eV at −1. HSE06 wasn't run in that cell, and its energies at those charges are given the same changes. Any other charge takes the change of the nearest one that was repeated without a trapped carrier. Where its own hole is spread and not trapped, that state takes the change of the one without it.", "As the Fermi level rises through the gap, the defect's charge seems to go from +3 to +2, then +1, then −1. (+3/+2) isn't settled, and came out 0.34 eV above the valence-band top and 4.89 eV below the conduction-band bottom. (+2/+1) lies 0.52 eV above the valence-band top and 4.71 eV below the conduction-band bottom. (+1/−1) lies 1.33 eV above the valence-band top and 3.91 eV below the conduction-band bottom. It takes more than one electron at once (negative U), and there the charge 0 lies 0.57 eV higher.", "Counting from the valence-band top, the study from r²SCAN's energies, in HSE06's gap of 5.28 eV on r²SCAN's structure, has (+1/−1) at 1.20 eV.", "At a charge of −1, it has 4 O at 2.02 Å, where La had 7 O at 2.36 to 2.73 Å (of which 3 O are now 3.45 Å away), and lies 0.7 Å off the site. At a charge of +1, it has 4 O at 1.98 to 2.07 Å, where La had 7 O at 2.36 to 2.73 Å (of which 3 O are now 3.02 to 3.55 Å away), and lies 0.5 Å off the site, and one O atom has moved 1.8 Å off its site, and two O have formed a bond of 1.48 Å. At a charge of +2, with one unpaired electron and 82% of the atoms' spin on one O, it has 4 O at 1.97 to 2.06 Å, where La had 7 O at 2.36 to 2.73 Å (of which 3 O are now 3.00 to 3.40 Å away), and lies 0.5 Å off the site, and one O atom has moved 1.8 Å off its site, and two O have formed a bond of 1.47 Å. At a charge of +3, it has 5 O at 1.94 to 2.62 Å, where La had 7 O at 2.36 to 2.73 Å (of which 2 O are now 2.95 to 3.53 Å away), and lies 0.8 Å off the site, and one O atom has moved 2.8 Å off its site, and two O have formed a bond of 1.42 Å.", "The defect's own relaxation in HSE06 gained 0.29 eV at +3, 0.24 eV at +2, 0.04 eV at +1, 0.02 eV at 0 and 0.02 eV at −1.", "HSE06 often makes so wide a gap too narrow, by a few tenths of an eV or, in the widest, by over 2 eV, so levels may lie further from one edge or both than is given, and one just inside the true gap may be missed.", "The search can miss holes that are trapped on separate anions, and the hybrid was given a further start for them only where its notes say so, on one choice of atoms. So a state with several holes may lie lower than any here, by some tenths of an eV or more, which would move or add levels on the valence band's side.", "This Mg has no valence electron left to give once the defect's charge is −1, so at +1 and +3 the further holes are on the host's atoms."], "on DD-RSH-CAM": ["Our DFT code then relaxed the perfect cell and seven of the defect's structures in DD-RSH-CAM, on the same lattice. The perfect cell's atoms moved by up to 0.01 Å, which gained 0.05 eV, and the defect's structures were given the same moves beforehand. The valence-band top and the gap of 6.23 eV are DD-RSH-CAM's by our DFT code for the crystal's own cell, whose atoms were relaxed likewise, but on a k-mesh and with its symmetry kept. That narrowed the gap by 0.07 eV. DD-RSH-CAM's share of exact exchange falls from 100% at short range to 22% at long range, which is the inverse of the crystal's electronic permittivity, and is half way between at 0.3 Å.", "At a charge of +3, some of the holes are in a bond between the host's own O atoms. In DD-RSH-CAM the lowest such bond that we found in the perfect crystal, calculated likewise, has its own level (+2/0) 1.58 eV above the valence-band top. The defect's state in DD-RSH-CAM lies 1.10 eV higher than it would with such holes in such bonds far away (by that bond's energy in the first supercell), so they are taken as the host's, and that method counts no charge from +3 up. Whether a charge more positive than +2 is stable isn't known.", "At each structure's end our DFT code searched for a lower electronic state, with the net spin free. The atoms were held in that search, so it can miss a state that is lower only once they have moved. For the states that count it found none more than 0.03 eV lower.", "At a charge of +3 the defect was also relaxed from the structure and spin that it has in HSE06, which gave no clearly lower state that it holds tightly.", "With r²SCAN, VASP also relaxed the states that are stable or nearly so in a larger supercell, of 120 atoms whose images lie 13.6 Å apart, and corrected them likewise. That changed their energies by +0.07 eV at +2, +0.08 eV at +1, +0.04 eV at 0 and +0.08 eV at −1. DD-RSH-CAM wasn't run in that cell, and its energies at those charges are given the same changes. Any other charge takes the change of the nearest one that was repeated without a trapped carrier. Where its own hole is spread and not trapped, that state takes the change of the one without it.", "As the Fermi level rises through the gap, the defect's charge seems to go from +3 to +2, then +1, then −1. (+3/+2) isn't settled, and came out 0.59 eV above the valence-band top and 5.65 eV below the conduction-band bottom. (+2/+1) lies 1.51 eV above the valence-band top and 4.72 eV below the conduction-band bottom. (+1/−1) lies 2.09 eV above the valence-band top and 4.14 eV below the conduction-band bottom. It takes more than one electron at once (negative U), and there the charge 0 lies 0.35 eV higher.", "Counting from the valence-band top, the study from r²SCAN's energies, in HSE06's gap of 5.3 eV, has (+1/−1) at 1.20 eV. That puts (+1/−1) 4.09 eV below HSE06's conduction-band bottom.", "At a charge of −1, it has 4 O at 2.01 Å, where La had 7 O at 2.36 to 2.73 Å (of which 3 O are now 3.46 Å away), and lies 0.7 Å off the site. At a charge of +1, it has 4 O at 1.96 to 2.06 Å, where La had 7 O at 2.36 to 2.73 Å (of which 3 O are now 3.01 to 3.57 Å away), and lies 0.5 Å off the site, and one O atom has moved 1.8 Å off its site, and two O have formed a bond of 1.46 Å. At a charge of +2, with one unpaired electron and 88% of the atoms' spin on one O, it has 4 O at 1.96 to 2.05 Å, where La had 7 O at 2.36 to 2.73 Å (of which 3 O are now 3.00 to 3.41 Å away), and lies 0.5 Å off the site, and one O atom has moved 1.8 Å off its site, and two O have formed a bond of 1.46 Å. At a charge of +3, it has 5 O at 1.97 to 2.33 Å, where La had 7 O at 2.36 to 2.73 Å (of which 2 O are now 2.95 to 3.51 Å away), and lies 0.7 Å off the site, and 2 O atoms have moved 2.1 to 2.5 Å off their sites, and two O have formed a bond of 1.41 Å.", "The defect's own relaxation in DD-RSH-CAM gained 3.00 eV at +3, 0.34 eV at +2, 0.09 eV at +1, 0.04 eV at 0 and 0.03 eV at −1.", "The following capture's numbers are only for information, and aren't settled, since one of its two states isn't counted as stable. At a charge of 0 the defect can capture an electron from the conduction-band bottom, which frees 4.49 eV. The atoms then move, by 3.6 amu^½ Å in mass-weighted distance, and give 1.24 eV to phonons, so the emission peaks at 3.25 eV. Of that relaxation, 0.35 eV is the correction for the cell's size, mostly for the ions' polarisation beyond it. The motion and its forces are only those within the cell. By the forces that set off that motion, the phonons' mean energy is 42 meV, and so the Huang–Rhys factor is 30. That makes the band 0.53 eV wide at half its height in the cold, and 0.65 eV at 300 K. The two states' parabolas cross 2.1 eV up, which is the classical barrier to capture without light. Any error in DD-RSH-CAM's gap passes into these energies. This capture is at the level (0/−1), 1.74 eV above the valence-band top and 4.49 eV below the conduction-band bottom. That isn't among the levels above, since the state at a charge of 0 misses being stable by 0.35 eV where it comes nearest. In that state, with one unpaired electron and 88% of the atoms' spin on one O, it has 4 O at 2.01 Å, where La had 7 O at 2.36 to 2.73 Å (of which 3 O are now 3.33 to 3.50 Å away), and lies 0.7 Å off the site.", "In our tests on oxides of Zn, Cd or main-group metals, DD-RSH-CAM's gap was usually wider than the measured one, in nine of them by 0.7 eV on average. So this gap may be too wide, and levels may lie nearer one edge or both than is given.", "The search can miss holes that are trapped on separate anions, and the hybrid was given a further start for them only where its notes say so, on one choice of atoms. So a state with several holes may lie lower than any here, by some tenths of an eV or more, which would move or add levels on the valence band's side.", "This Mg has no valence electron left to give once the defect's charge is −1, so at +1 and +3 the further holes are on the host's atoms."]}, "run_times": ["HSE06 single point, with a search for lower states, in our DFT code (60 atoms): 398 s on 8 vCPUs (Intel Xeon).", "HSE06 relaxation, with a search for lower states, in our DFT code, 10 runs (60 atoms): 244 to 2,340 s each on 8 vCPUs (AMD EPYC, Intel Xeon).", "HSE06 band edges of the host in our DFT code (5 atoms): 12 s on 16 vCPUs (AMD EPYC).", "HSE06 relaxation of the host's own cell in our DFT code (5 atoms): 23 s on 8 vCPUs (AMD EPYC).", "HSE06 band edges of the host in our DFT code (5 atoms): 26 s on 8 vCPUs (AMD EPYC).", "DD-RSH-CAM single point, with a search for lower states, in our DFT code, 2 runs (60 atoms): 232 to 880 s each on 8 vCPUs (AMD EPYC, Intel Xeon).", "DD-RSH-CAM relaxation, with a search for lower states, in our DFT code, 9 runs (60 atoms): 547 to 5,134 s each on 8 vCPUs (AMD EPYC, Intel Xeon).", "DD-RSH-CAM band edges of the host in our DFT code (5 atoms): 14 s on 16 vCPUs (AMD EPYC).", "DD-RSH-CAM relaxation of the host's own cell in our DFT code (5 atoms): 40 s on 8 vCPUs (Intel Xeon).", "DD-RSH-CAM band edges of the host in our DFT code (5 atoms): 98 s on 8 vCPUs (Intel Xeon).", "HSE06 single point of a reference in our DFT code, 2 runs (2 to 4 atoms): 24 to 67 s each on 8 vCPUs (AMD EPYC).", "r²SCAN single point, with a search for lower states, in our DFT code, 3 runs (60 atoms): 54 to 159 s each on 8 vCPUs (AMD EPYC, Intel Xeon).", "r²SCAN single point of a reference in our DFT code, 2 runs (2 to 4 atoms): 4 to 5 s each on 8 vCPUs (AMD EPYC).", "G₀W₀ of the host in our DFT code (5 atoms): 14 s on 16 vCPUs (AMD EPYC).", "G₀W₀ of a doped supercell in our DFT code, 2 runs (60 atoms): 81 to 201 s each on 16 vCPUs (Intel Xeon)."]}